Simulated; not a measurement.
{"formula": "La3AlVSe7", "space_group": "P6_3", "property": "relaxed structure and formation energy", "method": {"name": "r²SCAN+rVV10", "program": "dft"}, "notes": ["A learned potential took the relaxation's first steps, and DFT finished it. No distortion of lower symmetry was looked for, except any that an order of spins or orbitals brings, so the crystal may be unstable against one.", "The hull is built from a list of measured and predicted phases of these elements, in the same method. Most of those were relaxed by a learned potential and then loosely by DFT, which in a few left the potential's cell as it was.", "In our tests the cohesive energies of 22 transition metals missed by 0.4 eV per atom on average, and a compound carries its elements' errors in proportion.", "A label such as Se1 counts that element's sites, in the structure's order.", "Our list of phases has no other structure of this formula, so none was compared.", "Without a U, the gap in r²SCAN+rVV10 of a compound with moments on an open d shell can be several times too narrow.", "r²SCAN+rVV10 can choose the wrong magnetic order, or give one to a crystal that really has none."], "structure": {"cell": {"a": 10.468, "c": 6.445}, "sites": [["La", "6c", 0.1544, 0.3759, 0], ["Al", "2b", "1/3", "2/3", 0.4177], ["V", "2a", 0, 0, 0.315], ["Se", "2b", "1/3", "2/3", 0.7826], ["Se", "6c", 0.098, 0.2341, 0.5666], ["Se", "6c", 0.0915, 0.5684, 0.2777]], "relaxed_in": "r²SCAN+rVV10", "before_relaxation": {"source": "a guess, made by putting other elements into another crystal's structure, and relaxing or resizing it with learned potentials", "space_group": "P6_3", "cell": {"a": 10.611, "c": 6.394}, "sites": [["La", "6c", 0.1453, 0.3748, 0], ["Al", "2b", "1/3", "2/3", 0.4181], ["V", "2a", 0, 0, 0.3077], ["Se", "2b", "1/3", "2/3", 0.7858], ["Se", "6c", 0.0922, 0.2337, 0.558], ["Se", "6c", 0.0965, 0.5767, 0.2747]]}}, "values": {"formation_energy_eV_per_atom": -1.909, "energy_above_hull_meV_per_atom": 0, "cohesive_energy_eV_per_atom": 5.27, "band_gap_eV": 1.59, "gap_is_direct": true, "least_direct_gap_eV": 1.59, "density_g_per_cm3": 5.69, "volume_Å3_per_atom": 25.48, "magnetic_order": "antiferromagnetic", "kind_of_order_is_decided_in_this_method": true, "net_moment_μB_per_formula_unit": 0.0, "dimensions_of_bonding": 3, "is_polar": true, "nearest_neighbours_Å": {"Al–Se": 2.35, "V–Se": 2.67, "La–Se": 3.0}, "neighbours": {"La": "8 Se (7 at 3.00 to 3.24 and 1 at 3.87 Å), 1 V at 3.63 Å and 1 Al at 3.78 Å [1 more Se at 4.17 Å]", "Al": "4 Se (1 at 2.35 and 3 at 2.38 Å) [AlSe₄ tetrahedron]", "V": "6 Se (3 at 2.67 and 3 at 2.68 Å), 2 V at 3.22 Å and 3 La at 3.63 Å [VSe₆ octahedron]", "Se1": "1 Al at 2.35 Å and 3 La at 3.01 Å", "Se2": "2 V at 2.67 and 2.68 Å (74° apart) and 4 La (3 at 3.01 to 3.08 and 1 at 3.87 Å)", "Se3": "1 Al at 2.38 Å and 3 La (1 at 3.00, 1 at 3.09 and 1 at 3.24 Å)"}, "lowest_mixture_of_other_formulas": [{"formula": "La9Al5Se21", "space_group": "R3", "share_of_atoms": 0.583, "formation_energy_eV_per_atom": -1.901, "structure_is_from": "the Materials Project"}, {"formula": "La2Se3", "space_group": "Pnma", "share_of_atoms": 0.25, "formation_energy_eV_per_atom": -2.356, "structure_is_by_analogy": true}, {"formula": "VSe", "space_group": "P6_3/mmc", "share_of_atoms": 0.167, "formation_energy_eV_per_atom": -1.064, "structure_is_from": "the Materials Project"}], "energy_above_that_mixture_meV_per_atom": -34}, "notes_on_the_results": {"notes": ["Through its 8 Se, La shares faces with 2 La and 2 V, edges with 4 La and 1 Al, and corners with 6 La, 2 Al and 2 V. Through its 4 Se, Al shares edges with 3 La, and corners with 6 La. Through its 6 Se, V shares faces with 6 La and 2 V, and corners with 6 La.", "The formation energy is relative to double hcp La, fcc Al, bcc V and trigonal Se.", "The relaxed crystal is itself among the listed phases, one built by analogy with a form of La₃AlVS₇.", "The band gap is direct, at a point near k = (0.32, 0.34, 0.49). Here k is in the reciprocal axes of the conventional cell."], "on_the_method": {"known_error": "On compounds with a large volume per atom in our tests, it missed measured formation enthalpies by 0.06 eV per atom and volumes by 1.7% on average. Its competing phases and elements may have used any of our builds. Put on one zero, their energies agreed within 0.13 meV per atom in nine of ten, but about one magnetic run in fifty ended in another state."}}, "run_times": {"relaxation_and_ground_state": ["The learned potential PET-OMat, first guess at the structure, which DFT may not use (24 atoms): 11 s on 4 vCPUs (AMD EPYC).", "r²SCAN+rVV10 single point, 10 runs (spin-polarised): from 15 s (24 atoms, 4×4×4 k-mesh, light settings) to 96 s (48 atoms, 32 k-points, light settings) on 16 vCPUs, summing to 6.9 min.", "r²SCAN+rVV10 single point (24 atoms, 36 k-points, light settings): 34 s on 4 vCPUs (AMD EPYC).", "r²SCAN+rVV10 relaxation, 2 runs (24 atoms, spin-polarised, 6 steps): 50 s (45 k-points) and 66 s (36 k-points) on 16 vCPUs (AMD EPYC).", "r²SCAN+rVV10 single point with band energies, 3 runs (24 atoms, 96 k-points, spin-polarised): from 72 s (bands at 32 k-points) to 3.2 min (bands at 84 k-points) on 16 vCPUs (AMD EPYC), summing to 6.2 min.", "Together these used 4.1 vCPU-hours."]}}